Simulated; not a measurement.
{"defect": "one of the stack's own Si–Si bonds", "passivant": "F", "place": "0.7 Å into the Si₀.₂₅Ge₀.₇₅ from interface 2, relaxed Si₀.₂₅Ge₀.₇₅(001) under SiO₂", "stack": "SiO₂ on relaxed Si₀.₂₅Ge₀.₇₅(001)", "series": ["the passivants of one bond (at Si2–Si7, one of the stack's own Si–Si bonds) in a stack of SiO₂ on relaxed Si₀.₂₅Ge₀.₇₅(001), by the passivant"], "model": "The clean cell has 212 atoms and is 11.2 × 11.2 Å in the plane. It repeats 18 Å of Si₀.₂₅Ge₀.₇₅ and 12 Å of amorphous SiO₂, with no vacuum. In the plane the Si₀.₂₅Ge₀.₇₅ has r²SCAN's lattice constant (a = 5.611 Å). The alloy is ordered, but its atoms that bond to the film's anions are all Si, and those that bear H are Ge. Its band edges are those of a 16-atom cell of another order, which in r²SCAN lay within 0.06 eV (about 10% of the gap) of the mean of six random 64-atom ones. The film is one small, fully bonded network of about 2.2 g/cm³, which stands in for the glass. The channel's atoms with one, two and three bonds to O number 5, 2 and 1 at interface 1, and 4, 3 and 2 at interface 2. The cell has the bonds of a model of SiO₂ on relaxed Si₀.₅Ge₀.₅(001). That is one of 48 networks that were annealed by switching bonds under a model of springs, with four H atoms on chosen sorts of site. The learned potential PET-MAD relaxed the lowest, and r²SCAN chose among eight for a low energy, a clean gap, a small field in the channel and a usual density. The cell was aged until 47 anneals and pushes with PET-MAD proposed nothing that r²SCAN put 0.01 eV lower. r²SCAN then relaxed its atoms and its period. A real interface has many local structures, and this is only one. The alloy's order has two planes of pure Ge and two of half Ge in turn, which a trend with depth will follow.", "method": "Plane-wave PAW DFT in our DFT code, with waves that fade out about a cutoff of 510 eV and end at 561, the one k-point (¼, ¼, ¼) and 0.01 eV of Gaussian smearing. The meta-GGA r²SCAN and the screened hybrid HSE06 each relaxed all the atoms, at a fixed lattice. The learned potential PET-MAD, which knows no charge, relaxed 44 starts of the bare defect and 50 with the passivant, and proposed their forms. Rough neutral single points, and then the relaxed states' orbitals, suggested which charges could be stable with the Fermi level between about -1.6 and 2.5 eV on HSE06's scale below. No charge past ±4 was tried, nor past ±2 in a cell that differs from the clean one only by an O atom or an added H. r²SCAN relaxed the likeliest forms, and any that were built by rule, with the charge +2, +1, 0, −1 or −2 when bare and +3, +2, +1, 0, −1, −2 or −3 with the passivant. In each charge that the bare defect or the passivated one held, it also relaxed any new form among the lowest two that another learned potential found from those forms and 32 or more distortions. For the bare and the passivated defect that search had two rounds, whose starts and forms are counted together, repeats included. The second had more and other distortions, and handed up to twice as many forms to r²SCAN. HSE06 relaxed the lowest of them, and further starts. Each charge's lowest state was then solved again with a free spin and a search for lower electronic states. A charge counts only if it stays at the defect, and its periodic images are removed by this study's own solution of Komsa and Pasquarello's model for layered dielectrics. The single points are only of the charges that HSE06 holds. So small a cell can't show a shallow level. A layer's band edges are calculated apart, in the same functional on a k-mesh, and lined up by the potential at its inner atoms. They are the bulk material's, and lack a thin layer's confinement, though a monolayer's are those of the lone sheet. A crystal's have r²SCAN's shift from spin–orbit coupling, which nothing else has, and a glass's lie in the tails of its bands. No energy has vibrations or temperature.", "known_errors": "Against 10 measured activation energies of H₂'s reaction with dangling bonds and of the H's loss, with zero-point terms, HSE06 was 0.35 eV off on average (16% of their size). That missed our marks, but beat predicting no change between like cases. The others' mean misses were: HISS 0.36 eV (17%), r²SCAN 0.39 eV (18%). At the Si and Ge of a channel, its barriers counted from H₂ in the gas were on average 0.33 eV too low (21%), and its energies to free an H atom 0.48 eV too high (18%). Some of the measured barriers count from H₂ dissolved in the oxide, which could move that first error by 0.1 eV (6%) either way. Those are all in Si, SiGe, SiC or SiO₂, and no other material's, passivant's or step's energy was checked. r²SCAN's anharmonic X–H stretches were on average 2.6% from 12 measured ones, some of them on free surfaces. That failed our check, as it did no better between like cases than predicting no change. Against 10 measured levels of dangling bonds at Si and SiC under SiO₂, HSE06 was 0.58 eV off on average (28% of the gap). That failed our check, as it did no better between like cases than predicting no change. On Si its +1/0 levels were on average 0.31 eV too low (28%), and its 0/−1 levels 0.13 eV too high (12%). On SiC those of a C adatom over a second-layer C, which may not be the measured centre, were 2.01 eV too high (62%). Against 46 measured levels of main-group defects in bulk crystals, placed in the middle of such stacks' channels, HSE06 gave a value for 43, and was 0.13 eV off on average (7% of the gap). That missed our marks, but beat predicting no change between like cases. Against 24 measured levels of transition metals placed likewise, HSE06 was 0.18 eV off on average (13% of the gap). That passed our check. Against 9 measured levels in insulators, which are less surely assigned, HSE06 gave a value for 7, and was 0.54 eV off on average (8% of the insulator's calculated gap), mostly too low. That missed our marks, but beat predicting no change between like cases. Against 36 measured valence offsets at insulators, HSE06 was 0.73 eV off on average (36% of their size), mostly too low. That missed our marks, but beat predicting no change between like cases. HSE06's isotropic hyperfine couplings were a median of 22% from 9 measured ones. That missed our marks, but beat predicting no change between like cases. This stack's HSE06 barrier for electrons from Si₀.₂₅Ge₀.₇₅ into amorphous SiO₂, as a mean over its interfaces, is 0.81 eV (26%) under one laboratory's measurement. A 4×4 k-mesh moved r²SCAN's formation energies of seven defects by up to 0.03 eV (about 1%) in a stack on Si that is 12 Å wide, and a Si vacancy's by 0.18 eV (about 5%) in one of 11 Å. The search for forms had one round unless the method says two, and it can miss a lower one, above all in a glass. After one round, a harder search put some charge over 0.1 eV lower in r²SCAN in 18 of 70 random defects, by 0.55 eV on average (19% of those formation energies) and up to 1.3. After two, a third round did so in 8 of 50 others, by 0.47 eV on average (23% of those formation energies) and up to 1.0. A state with fewer than two unpaired electrons had our DFT code's light search for lower electronic states, and its standard one lowered none of 180 such states. In 139 defects, VASP's r²SCAN levels on the same structures differed by 0.02 eV on average (0.8% of the first layer's HSE06 gap). In 73 cases drawn at random, a wider search from another seed found a passivated form over 0.1 eV lower in r²SCAN for 21, by up to 3.44 eV (74% of its binding energy). In 69 cases, VASP's r²SCAN binding energy on the same structures differed by 0.03 eV on average (0.5%).", "notes": ["In HSE06's charge −1 the passivant has left the defect's own atoms, and bonds to Si15.", "In HSE06's charge −1 the named bond is still whole, and another has broken.", "The lone interstitial: In HSE06's charge +1 it brings the new bonds Ge53–F213 and Ge63–F213. In HSE06's charge −1 it brings the new bond Si68–F213.", "Bare: Other charges were tried only in r²SCAN, which gave none that HSE06 took up. This cell can't show a shallow level.", "With the passivant: At a level outside the gap of Si₀.₂₅Ge₀.₇₅, one of the two charges would in time give its carrier to those bands. It stays at the defect here, since this thin cell's gap is wider or its own atoms hold it."], "conventions": "Edges, levels and orbitals count from each functional's own valence edge of Si₀.₂₅Ge₀.₇₅, where that layer comes nearest to the bare defect, though a lone interstitial inside that layer counts from the edge at its own place. A built-in field makes that edge vary with depth, which moves any energy that changes the charge. A binding energy is what it takes to remove the passivant, and a reaction energy is negative where passivation gives energy off. An energy at an edge or at mid-gap has the Fermi level there in Si₀.₂₅Ge₀.₇₅, and each defect in its lowest held charge. Atoms keep their numbers in the clean stack, added ones follow those, and z runs across the layers. Each near atom is at its periodic image nearest the defect, so a bond may cross the cell's edge. An IAO charge is an atom's charge in our DFT code's intrinsic atomic orbitals.", "band_edges_eV": {"HSE06": {"Si₀.₂₅Ge₀.₇₅": {"valence": 0.0, "conduction": 0.83}, "amorphous SiO₂": {"valence": -4.38, "conduction": 3.09}}, "HISS": {"Si₀.₂₅Ge₀.₇₅": {"valence": 0.0, "conduction": 1.11}, "amorphous SiO₂": {"valence": -4.92, "conduction": 3.62}}, "TASK": {"Si₀.₂₅Ge₀.₇₅": {"valence": 0.0, "conduction": 0.82}, "amorphous SiO₂": {"valence": -4.14, "conduction": 4.36}}, "r²SCAN": {"Si₀.₂₅Ge₀.₇₅": {"valence": 0.0, "conduction": 0.48}, "amorphous SiO₂": {"valence": -3.74, "conduction": 2.62}}, "G₀W₀ from HSE06, in the bulk crystal, on HSE06's scale, with no like correction to the defect's levels": {"known_error": "G₀W₀'s edges aren't shown to be better than the hybrids'. It has no vertex terms or vibrations, its gap of Si is 1.41 eV, or 26% over the 1.12 measured at room temperature, and a start from r²SCAN made seven crystals' gaps 6 to 15% narrower.", "Si₀.₂₅Ge₀.₇₅": {"valence": -0.53, "conduction": 0.48}}}, "binding_energy_eV": {"against a free F atom": {"with both in charge 0": {"HSE06": 3.49, "HISS": 3.63, "r²SCAN": 3.85}, "at the valence edge": {"HSE06": 3.9, "HISS": 4.23, "r²SCAN": 4.14}, "at mid-gap": {"HSE06": 4.04, "HISS": 4.0, "r²SCAN": 4.38}, "at the conduction edge": {"HSE06": 4.45, "HISS": 4.55, "r²SCAN": 4.62}}, "against interstitial F, as found at one place 8.6 Å into the Si₀.₂₅Ge₀.₇₅": {"at the valence edge, where HSE06 gives that the charge +1": {"HSE06": 1.4, "r²SCAN": 1.4}, "at mid-gap, where HSE06 gives that the charge −1": {"HSE06": 1.36, "r²SCAN": 1.4}, "at the conduction edge, where HSE06 gives that the charge −1": {"HSE06": 1.36, "r²SCAN": 1.4}}}, "reaction_energy_at_mid-gap_eV": {"exchanging atoms with F₂ molecules": {"HSE06": -3.26, "HISS": -3.35, "r²SCAN": -3.52}, "from HF, giving off 1/2 H₂": {"HSE06": -0.36, "HISS": -0.31, "r²SCAN": -0.7}}, "effect on the gap of Si₀.₂₅Ge₀.₇₅": {"bare, it is neutral across the gap; with the passivant, it has a deep level in the gap": ["HSE06", "HISS"], "bare, it is neutral across the gap; with the passivant, it has the charge −1 across the gap, as a fixed charge or an ionised acceptor": ["TASK", "r²SCAN"]}, "lowest_held_charges_as_the_Fermi_level_rises_through_that_gap": {"bare": {"HSE06": ["0"], "HISS": ["0"], "TASK": ["0"], "r²SCAN": ["0"]}, "passivated": {"HSE06": ["+1", "−1"], "HISS": ["+1", "−1"], "TASK": ["−1"], "r²SCAN": ["−1"]}}, "charge_transition_levels_eV": {"bare": "No deep level was found.", "passivated": {"+1/0, which are never the lowest together in HSE06": {"HSE06": 0.41, "HISS": 0.6, "TASK": 0.1, "r²SCAN": 0.1}, "+1/−1": {"HSE06": 0.14, "HISS": 0.39, "TASK": -0.08, "r²SCAN": -0.1}, "0/−1, which are never the lowest together in HSE06": {"HSE06": -0.14, "HISS": 0.19, "TASK": -0.26, "r²SCAN": -0.29}}}, "agreement_of_the_functionals": {"spread_of_the_binding_energy_at_mid-gap": "0.38 eV, or 9% of HSE06's binding energy", "all_give_the_reaction_with_the_elements_one_sign": true}, "bare_at_mid-gap_in_HSE06": [{"charge": "0", "net_spin_moment_mu_B": 0, "atoms": [{"atom": "Si2", "bonds_angstrom": {"O168": 1.655, "Ge13": 2.406, "Ge12": 2.426, "Si7": 2.442}, "bond_angles_degrees": [102.5, 109.6, 109.8, 109.8, 111.5, 113.0], "iao_charge": 0.57, "iao_charge_in_the_clean_stack": 0.57}, {"atom": "Si7", "bonds_angstrom": {"O180": 1.681, "Si15": 2.359, "Ge16": 2.366, "Si2": 2.442}, "bond_angles_degrees": [100.2, 104.7, 106.1, 107.3, 111.5, 126.6], "iao_charge": 0.5, "iao_charge_in_the_clean_stack": 0.5}], "distances_across_the_defect_angstrom": {"Si2–Si7": 2.44}, "largest_move_of_a_host_atom_angstrom": {"within 5 Å": 0.0, "beyond": 0.01}, "included_correction_for_periodic_images_eV": 0.0}], "passivated_in_HSE06": [{"charge": "+1", "net_spin_moment_mu_B": 0, "atoms": [{"atom": "F213", "bonds_angstrom": {"Si2": 1.784, "Si7": 1.795}, "bond_angles_degrees": [166.8], "iao_charge": -0.47}, {"atom": "Si2", "bonds_angstrom": {"O168": 1.615, "F213": 1.784, "Ge13": 2.391, "Ge12": 2.404}, "bond_angles_degrees": [95.8, 96.4, 97.1, 116.6, 119.4, 120.3], "iao_charge": 1.02, "iao_charge_in_the_clean_stack": 0.57}, {"atom": "Si7", "bonds_angstrom": {"O180": 1.636, "F213": 1.795, "Ge16": 2.317, "Si15": 2.366}, "bond_angles_degrees": [91.0, 94.0, 107.3, 109.2, 112.2, 134.5], "iao_charge": 0.97, "iao_charge_in_the_clean_stack": 0.5}], "distances_across_the_defect_angstrom": {"Si2–Si7": 3.56}, "new_bonds_angstrom": {"Si2–F213": 1.78, "Si7–F213": 1.8}, "broken_bonds_angstrom": {"Si2–Si7": 3.56}, "largest_move_of_a_host_atom_angstrom": {"within 5 Å": 0.58, "beyond": 0.11}, "included_correction_for_periodic_images_eV": 0.05}, {"charge": "0", "net_spin_moment_mu_B": 1, "atoms": [{"atom": "F213", "bonds_angstrom": {"Si2": 1.623}, "iao_charge": -0.55}, {"atom": "Si2", "bonds_angstrom": {"F213": 1.623, "O168": 1.632, "Ge13": 2.396, "Ge12": 2.397}, "bond_angles_degrees": [97.4, 100.7, 101.3, 114.3, 116.9, 120.4], "iao_charge": 1.11, "iao_charge_in_the_clean_stack": 0.57}, {"atom": "Si7", "bonds_angstrom": {"O180": 1.661, "Ge16": 2.327, "Si15": 2.36}, "bond_angles_degrees": [102.8, 110.9, 130.2], "iao_charge": 0.58, "iao_charge_in_the_clean_stack": 0.5}], "distances_across_the_defect_angstrom": {"Si2–Si7": 4.19}, "new_bonds_angstrom": {"Si2–F213": 1.62}, "broken_bonds_angstrom": {"Si2–Si7": 4.19}, "largest_move_of_a_host_atom_angstrom": {"within 5 Å": 1.28, "beyond": 0.12}, "hirshfeld_spins": {"Si7": 0.5, "Si15": 0.1}, "hyperfine_couplings_MHz": [{"atom": "Si7", "isotope": "Si-29", "isotropic": -452.1, "principal_values": [-567.2, -397.5, -391.7]}, {"atom": "F213", "isotope": "F-19", "isotropic": 150.9, "principal_values": [138.2, 139.9, 174.6]}, {"atom": "Si15", "isotope": "Si-29", "isotropic": -110.9, "principal_values": [-132.4, -103.5, -96.6]}, {"atom": "O180", "isotope": "O-17", "isotropic": -42.9, "principal_values": [-57.3, -35.9, -35.4]}], "localised_orbitals": [{"eV": -0.5, "spin": "up", "filling": 1.0, "share_on_the_near_atoms": 0.41, "largest_shares": {"Si7": 0.19, "Si15": 0.04, "Ge16": 0.03, "Ge20": 0.03}}, {"eV": 1.12, "spin": "down", "filling": 0.0, "share_on_the_near_atoms": 0.54, "largest_shares": {"Si7": 0.24, "Si15": 0.08, "Ge20": 0.05, "Si28": 0.04}}], "included_correction_for_periodic_images_eV": 0.0}, {"charge": "−1", "net_spin_moment_mu_B": 0, "atoms": [{"atom": "F213", "bonds_angstrom": {"Si15": 1.658}, "iao_charge": -0.57}, {"atom": "Si2", "bonds_angstrom": {"O168": 1.665, "Si7": 2.397, "Ge13": 2.405, "Ge12": 2.425}, "bond_angles_degrees": [101.3, 107.6, 107.9, 110.0, 111.9, 117.0], "iao_charge": 0.56, "iao_charge_in_the_clean_stack": 0.57}, {"atom": "Si7", "bonds_angstrom": {"O180": 1.688, "Si15": 2.315, "Ge16": 2.384, "Si2": 2.397}, "bond_angles_degrees": [95.6, 103.0, 108.6, 112.5, 115.3, 119.9], "iao_charge": 0.47, "iao_charge_in_the_clean_stack": 0.5}, {"atom": "Si15", "bonds_angstrom": {"O111": 1.634, "F213": 1.658, "Si7": 2.315, "Ge23": 2.467}, "bond_angles_degrees": [86.7, 86.8, 101.4, 110.5, 112.2, 137.3], "iao_charge": 1.0, "iao_charge_in_the_clean_stack": 0.6}, {"atom": "Ge20", "bonds_angstrom": {"Si28": 2.449, "Ge12": 2.476, "Ge31": 2.486}, "bond_angles_degrees": [101.5, 101.7, 103.9], "iao_charge": -0.21, "iao_charge_in_the_clean_stack": -0.12}], "distances_across_the_defect_angstrom": {"Si2–Si7": 2.4}, "new_bonds_angstrom": {"Si15–F213": 1.66}, "broken_bonds_angstrom": {"Si15–Ge20": 2.83}, "largest_move_of_a_host_atom_angstrom": {"within 5 Å": 0.55, "beyond": 0.1}, "included_correction_for_periodic_images_eV": 0.02, "near_atoms_angstrom": {"Si7": [0.73, 0.47, 0.07], "Si2": [-1.14, -1.04, 0.09], "O180": [1.55, 0.28, -1.39], "O168": [-1.45, -1.49, -1.48], "Si15": [0.45, 2.65, 0.79], "Ge16": [2.38, -0.1, 1.69], "Si126": [2.12, -1.09, -2.05], "Ge13": [-0.22, -2.9, 1.32], "Ge12": [-2.94, 0.04, 1.31], "Si138": [-0.7, -1.3, -2.89], "Ge20": [-1.43, 1.53, 2.58], "O161": [0.85, -1.77, -2.77], "O194": [-0.88, 0.26, -3.32], "O111": [-0.5, 3.48, -0.25], "O157": [2.76, -2.02, -0.87], "F213": [1.96, 2.94, 0.16], "Ge21": [1.11, -1.64, 2.99], "Si6": [3.75, -1.35, 0.28], "Ge31": [-0.35, -0.08, 4.15], "O163": [4.65, -0.26, -0.52], "Ge23": [1.14, 4.03, 2.71], "O172": [4.38, 1.77, -2.19], "O207": [3.66, 4.16, -1.3], "Si28": [-2.93, 2.75, 4.08]}}], "higher_forms_with_the_passivant": {"charge +1": {"r²SCAN": [{"eV_higher": 0.25, "net_spin_moment_mu_B": 0, "new_bonds_angstrom": {"Si7–F213": 1.72, "Si15–F213": 1.87}, "broken_bonds_angstrom": {"Si7–Si15": 3.18}}, {"eV_higher": 0.38, "net_spin_moment_mu_B": 0, "new_bonds_angstrom": {"Si2–F213": 1.67, "Ge12–F213": 2.09}, "broken_bonds_angstrom": {"Si2–Ge12": 3.51}}, {"eV_higher": 0.46, "net_spin_moment_mu_B": 0, "new_bonds_angstrom": {"Si7–F213": 1.61}, "broken_bonds_angstrom": {"Si2–Si7": 4.17}}, {"eV_higher": 1.07, "net_spin_moment_mu_B": 0, "new_bonds_angstrom": {"Si2–F213": 1.64}, "broken_bonds_angstrom": {"Si2–Si7": 4.46, "Si7–Si15": 3.22}}]}, "charge 0": {"HSE06": [{"eV_higher": 0.04, "net_spin_moment_mu_B": 1, "new_bonds_angstrom": {"Si15–F213": 1.63}, "broken_bonds_angstrom": {"Si15–Ge20": 3.35}}], "r²SCAN": [{"eV_higher": 0.03, "net_spin_moment_mu_B": 1, "new_bonds_angstrom": {"Si7–F213": 1.62}, "broken_bonds_angstrom": {"Si2–Si7": 3.64}}, {"eV_higher": 0.06, "net_spin_moment_mu_B": 1, "new_bonds_angstrom": {"Si2–F213": 1.62}, "broken_bonds_angstrom": {"Si2–Si7": 3.62}}, {"eV_higher": 0.15, "net_spin_moment_mu_B": 1, "new_bonds_angstrom": {"Si7–F213": 1.63}, "broken_bonds_angstrom": {"Si2–Si7": 4.19}}]}, "charge −1": {"r²SCAN": [{"eV_higher": 0.38, "net_spin_moment_mu_B": 0, "new_bonds_angstrom": {"Si7–F213": 1.68}}, {"eV_higher": 0.73, "net_spin_moment_mu_B": 0, "new_bonds_angstrom": {"Si2–F213": 1.62}, "broken_bonds_angstrom": {"Si2–Si7": 4.52}}, {"eV_higher": 0.86, "net_spin_moment_mu_B": 0, "new_bonds_angstrom": {"Si7–F213": 1.62}, "broken_bonds_angstrom": {"Si2–Si7": 4.53}}]}}, "charges_tried_and_not_held_with_the_passivant": {"r²SCAN": {"+3": "a hole lay in the stack's own filled states, wholly or in part", "+2": "a hole lay in the stack's own filled states, wholly or in part", "−2": "an electron lay in the stack's own empty states, wholly or in part", "−3": "an electron lay in the stack's own empty states, wholly or in part"}}, "run_times": ["r²SCAN relaxation in our DFT code, 26 runs (212 to 213 atoms): 55 to 650 s each on 16 vCPUs (AMD EPYC, AMD EPYC 9755, AMD EPYC 9R45, Intel Xeon, Intel Xeon 6975P-C).", "search of the defect's forms with the learned potential PET-MAD, 6 runs (212 to 213 atoms): 162 to 275 s each on 16 vCPUs (AMD EPYC, Intel Xeon).", "r²SCAN single point with a search for lower states in our DFT code, 5 runs (212 to 213 atoms): 140 to 406 s each on 16 vCPUs (AMD EPYC, Intel Xeon).", "r²SCAN rough single points on the proposed forms in our DFT code, 11 runs (212 to 213 atoms): 34 to 163 s each on 16 vCPUs (AMD EPYC, AMD EPYC 9755, Intel Xeon, Intel Xeon 6975P-C).", "relaxations with a learned potential, and not DFT, 14 runs (212 to 213 atoms): 3 to 12 s each on one shared H100.", "HSE06 relaxation in our DFT code, 4 runs (212 to 213 atoms): 303 to 610 s each on 16 vCPUs (AMD EPYC, Intel Xeon).", "HSE06 single point with a search for lower states in our DFT code (212 atoms): 38 s on one H200.", "HSE06 single point with a search for lower states in our DFT code (212 atoms): 576 s on 32 vCPUs (AMD EPYC).", "HISS single point with a search for lower states in our DFT code (212 atoms): 1,431 s on 32 vCPUs (Intel Xeon).", "HISS single point with a search for lower states in our DFT code, 4 runs (212 to 213 atoms): 53 to 64 s each on one H100.", "TASK single point with a search for lower states in our DFT code, 2 runs (212 atoms): 139 to 253 s each on 16 vCPUs (AMD EPYC, Intel Xeon 6975P-C).", "r²SCAN relaxation in our DFT code, 27 runs (213 atoms): 12 to 29 s each on one H100.", "r²SCAN single point with a search for lower states in our DFT code, 3 runs (213 atoms): 13 to 14 s each on one H100.", "HSE06 relaxation in our DFT code, 4 runs (213 atoms): 17 to 26 s each on one H100.", "HSE06 single point with a search for lower states in our DFT code, 6 runs (213 atoms): 38 to 43 s each on one H100.", "TASK single point with a search for lower states in our DFT code, 3 runs (213 atoms): 13 to 16 s each on one H100.", "HSE06 relaxation in our DFT code, 2 runs (213 atoms): 580 to 602 s each on 32 vCPUs (AMD EPYC)."]}